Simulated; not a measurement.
{"formula": "Sr3P6O6N8", "space_group": "P-3", "property": "infrared spectrum", "method": {"name": "r²SCAN, from the harmonic vibrations at Γ and the Born charges", "program": "dft", "known_error": "In our tests of r²SCAN on 200 measured infrared and Raman lines of 41 crystals, half of the frequencies were within 1.6% and nine in ten within 7%, soft ones worst, but no intensity was compared with a measurement."}, "notes": ["By symmetry, the optical modes are 11Ag + 11Eg, seen in Raman spectra alone; and 11Au + 11Eu, seen in infrared spectra alone.", "The lines are at their harmonic, transverse frequencies. Stability away from Γ wasn't calculated. Only some are described one by one, mostly the strongest. Intensities are areas, averaged over directions and for a mole of the formula as it's written. A relative one has the largest as 100. Brackets give the direction of the field that is absorbed. Only the main shares of the kinetic energy are given. A line with no motion named may still stretch bonds.", "The remaining notes are on the crystal's structure and ground state.", "The gap in r²SCAN is typically 20 to 30% too narrow, by our tests."], "values": {"infrared_active_lines": 22, "strongest_line_cm-1": 875, "its_intensity_km_per_mol": 6607, "total_intensity_km_per_mol": 23317, "highest_polar_longitudinal_frequency_cm-1": 1273, "lines": [{"frequency_cm-1": 75, "symmetry": "Au (∥ c)", "relative_intensity": 1, "raman_active": false, "kinetic_energy": "Sr 85%"}, {"frequency_cm-1": 403, "symmetry": "Eu (⊥ c)", "relative_intensity": 10, "raman_active": false, "kinetic_energy": "P 39%, N 38%, O 22%"}, {"frequency_cm-1": 445, "symmetry": "Eu (⊥ c)", "relative_intensity": 26, "raman_active": false, "kinetic_energy": "O 39%, P 33%, N 28%"}, {"frequency_cm-1": 557, "symmetry": "Eu (⊥ c)", "relative_intensity": 36, "raman_active": false, "kinetic_energy": "P 45%, N 44%"}, {"frequency_cm-1": 875, "symmetry": "Eu (⊥ c)", "relative_intensity": 100, "raman_active": false, "kinetic_energy": "N 85%", "motion": "stretches P–N"}, {"frequency_cm-1": 876, "symmetry": "Au (∥ c)", "relative_intensity": 9, "raman_active": false, "kinetic_energy": "P 53%, N 42%", "motion": "stretches P–N"}, {"frequency_cm-1": 1036, "symmetry": "Au (∥ c)", "relative_intensity": 47, "raman_active": false, "kinetic_energy": "O 59%, P 39%", "motion": "stretches P–O"}, {"frequency_cm-1": 1065, "symmetry": "Eu (⊥ c)", "relative_intensity": 12, "raman_active": false, "kinetic_energy": "O 55%, P 43%", "motion": "stretches P–O"}, {"frequency_cm-1": 1179, "symmetry": "Eu (⊥ c)", "relative_intensity": 72, "raman_active": false, "kinetic_energy": "N 83%, P 17%", "motion": "stretches P–N"}, {"frequency_cm-1": 1234, "symmetry": "Au (∥ c)", "relative_intensity": 16, "raman_active": false, "kinetic_energy": "N 84%, P 16%", "motion": "stretches P–N"}], "all_absorbing_lines_cm-1": [75, 95, 125, 169, 199, 245, 246, 328, 345, 403, 445, 502, 557, 579, 642, 744, 875, 876, 1036, 1065, 1179, 1234], "their_relative_intensities": [1, 9, 1, 7, 1, 0, 0, 2, 1, 10, 26, 0, 36, 1, 1, 0, 100, 9, 47, 12, 72, 16]}, "structure": {"cell": {"a": 7.312, "c": 6.032}, "sites": [["Sr", "1a", 0, 0, 0], ["Sr", "2d", "1/3", "2/3", 0.1158], ["P", "6g", 0.1761, 0.3982, 0.6104], ["O", "6g", 0.074, 0.3641, 0.8387], ["N", "2d", "1/3", "2/3", 0.58], ["N", "6g", 0.0276, 0.3303, 0.3942]], "relaxed_in": "r²SCAN", "starting_structure": "a measured one from the Crystallography Open Database"}, "ground_state": {"method": "r²SCAN", "program": "dft", "energy_above_hull_meV_per_atom": 0, "magnetic_order": "none"}, "notes_on_the_results": {"notes": ["The Born charges, as means over directions and each element's atoms, are 2.66 for Sr, 3.66 for P, −1.84 for O and −2.36 for N."]}, "run_times": {"this_property": ["r²SCAN DFPT Γ-point phonons, permittivity and Born charges with their ground state (23 atoms, 4×4×4 k-mesh): 5.7 min on 16 vCPUs (AMD EPYC)."]}}